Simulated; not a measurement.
{"step": "CH2C* → CH2* + C*", "face": "HfSi(210)", "about": "Part of a network of reactions for the thermal atomic layer deposition of HfSi on itself. The slab was cut from the crystal at rev-vdW-DF2's lattice (a = 6.878, b = 3.778, c = 5.234 Å), and is 6.0 Å thick, with its lowest 42% of atoms held and Si outermost. In rev-vdW-DF2 it had the lowest surface energy of 39 endings of 9 low-index faces that aren't polar, each in its smallest cell, at chemical potentials midway between those of the film's equilibria with its two neighbouring solids. In rev-vdW-DF2's tests of this slab with Cl, CO and an adatom, a finer k-mesh than the energies' moved an energy of adsorption by up to 0.004 eV (0.2%), a wider cell (where the site was the same) by 0.009 eV (0.5%), and more held layers by 0.07 eV (4.1%), where the percentages are of those energies' mean size.", "method": "Plane-wave PAW DFT in our DFT code. rev-vdW-DF2 made the structures and vibrations, from starts that learned potentials proposed, and r²SCAN+rVV10, optB88-vdW and RPBE are single points on those structures. optB88-vdW is close kin to rev-vdW-DF2, so their agreement shows little, and RPBE has no dispersion, so it binds large fragments too weakly. A star marks what is adsorbed. Each fragment is alone in its cell on a clean face, where a film that grows is crowded and rough. Energies are electronic, with no zero-point energy unless they say so. The slab is Hf24Si24, with its lowest 20 atoms held, in a cell of 1.07 nm² by 22.5 Å, with a dipole correction. Its k-mesh is 2×2 shifted for structures and 3×3 for energies, which are extrapolated from a Gaussian smearing of 0.2 eV. Each energy had a search for lower electronic states. rev-vdW-DF2's also tested for a magnet, and the other methods have spin only where it found one. Wavenumbers are with the slab held still, so by the reduced mass the stretch of a bond to one of its atoms is too low, by up to about half where that atom is much the lighter. Reactants and products are each at their lowest found, and apart, from runs that aren't among those timed here. Atoms count as bonded within 1.22 times the sum of their covalent radii plus 0.1 Å, and hollows of different stacking aren't told apart.", "search": "The learned potential PET-MAD began 18 scans and 40 guesses with the bonds half made, and refined the lowest, which it also tried at 24 other places. Another learned potential climbed from 32 copies of the lowest tops. DFT tried 3 of the lowest paths, and a lower one may exist. Moves between sites and conformers are taken to be faster than the step. One calculator jumped between all these structures, which is the likely cause of any warning on its trajectory's energy.", "known_errors": ["Against 15 barriers of small molecules on Ru, Rh, Ir and NiAl, derived from measurements (three are those of functionals that match molecular beams, one of them RPBE), the mean absolute error was 0.41 eV (46% of the mean size) in rev-vdW-DF2, 0.50 (55%) in r²SCAN+rVV10, 0.35 (39%) in optB88-vdW and 0.16 (18%) in RPBE. On average rev-vdW-DF2 put the 7 from the gas 0.56 eV (77%) too low, the 5 splittings on the surface 0.29 eV (31%) too low and the 3 recombinations 0.28 eV (22%) too high. In rev-vdW-DF2, 29 differences between them of over 0.2 eV (0.87 on average) were 58% off, and 86% had the right sign. So rev-vdW-DF2 missed our pass mark (0.2 eV and 25%, with differences under 50% off and 85% right in sign). RPBE met it. Trends between faces are barely tested. No measured case had a halogen, a precursor or a large ligand, or was on Mo or a silicide.", "A random 162 steps were searched again on PET-MAD alone, about three times as hard and from another seed. In rev-vdW-DF2 its top was over 0.1 eV lower (about 14% of a typical barrier) in 24, and that much higher in 11. Only 10 of the lower ones were converged saddles that lead to the products, and those were at most 0.5 eV lower.", "As a test of the program alone, VASP made r²SCAN+rVV10 single points on the same structures for 1099 steps of smaller fragments without spin. Its barriers differed from our DFT code's by a mean 0.004 eV (0.6% of their mean size), and by at most 0.03."], "outcome": "The top is a saddle that was converged on DFT's forces, with a negative curvature along its mode. DFT relaxations from its two sides gave the structures before and after it. Those could stop at 0.05 eV/Å, so either may be a shelf and no true minimum.", "top_above_the_reactants_eV": {"rev-vdW-DF2": 2.05, "r²SCAN+rVV10": 2.16, "optB88-vdW": 2.06, "RPBE": 2.18, "range": "0.13 eV, 6% of their mean size (0.11 eV without RPBE)"}, "reaction_energy_eV": {"rev-vdW-DF2": 0.56, "r²SCAN+rVV10": 0.62, "optB88-vdW": 0.53, "RPBE": 0.85, "range": "0.32 eV, 50% of their mean size (0.09 eV without RPBE)", "signs": "agree"}, "rates": {"about": "By transition-state theory, at kT/h over the highest in free energy of the top and the two sides, with no tunnelling, diffusion or count of equivalent paths. Where two fragments meet, a constant is per site, and is to be multiplied by both coverages. The adsorbate's atoms vibrate harmonically on a rigid slab, with imaginary modes and those under 50 cm⁻¹ raised to that, which understates the entropy of what is loosely bound.", "°C": [200, 300, 400], "forward": {"rev-vdW-DF2_zero_point_change_to_the_top_eV": -0.09, "rev-vdW-DF2_prefactor_over_the_top_at_300_°C_per_s": "5.6e+12", "log10_rate_constant_per_s": {"rev-vdW-DF2": [-8.2, -4.5, -1.9], "r²SCAN+rVV10": [-9.4, -5.4, -2.7], "optB88-vdW": [-8.2, -4.5, -1.9], "RPBE": [-9.5, -5.6, -2.8], "range": [1.3, 1.1, 0.9], "range_without_RPBE": [1.2, 0.9, 0.8]}}, "backward": {"rev-vdW-DF2_zero_point_change_to_the_top_eV": -0.01, "rev-vdW-DF2_prefactor_over_the_top_at_300_°C_per_s": "6.5e+12", "log10_rate_constant_per_s": {"rev-vdW-DF2": [-3.0, -0.2, 1.8], "r²SCAN+rVV10": [-3.5, -0.6, 1.4], "optB88-vdW": [-3.3, -0.5, 1.5], "RPBE": [-1.3, 1.2, 2.9], "range": [2.2, 1.8, 1.5], "range_without_RPBE": [0.5, 0.4, 0.4]}}}, "in_rev-vdW-DF2": {"apart": {"CH2C*": "C to 2 Hf and 1 Si; C to 1 Hf", "CH2*": "C to 2 Hf and 1 Si", "C*": "C to 4 Hf and 1 Si"}, "along_the_path": {"before": {"eV_against_the_top_on_the_structures_mesh": -1.56, "parting_C1–C2_Å": 1.41, "bonded": "C to 2 Hf and 1 Si; C to 1 Hf"}, "top": {"eV_against_the_top_on_the_structures_mesh": 0.0, "parting_C1–C2_Å": 2.31, "bonded": "C to 3 Hf and 1 Si; C to 1 Hf and 1 Si"}, "after": {"eV_against_the_top_on_the_structures_mesh": -0.48, "parting_C1–C2_Å": 3.37, "bonded": "C to 2 Hf and 1 Si; C to 1 Hf and 1 Si"}}, "at_the_top": {"bonds_to_the_slab_Å": {"C1–Si(s)": [1.83], "C1–Hf(s)": [2.13, 2.39, 2.54], "C2–Si(s)": [1.93], "C2–Hf(s)": [2.26]}, "own_bonds_Å": {"C2–H3": 1.09, "C2–H4": 1.12}, "bader_charge_e": -2.6, "bader_charges_e": {"C1": -1.71, "C2": -0.97, "H3": 0.08, "H4": 0.0}, "work_function_eV": {"clean": 4.4, "with_it": 4.32}, "d_band_centre_of_the_bonded_atoms_when_clean_eV": 1.4, "largest_move_of_a_slab_atom_Å": 0.46, "wavenumbers_cm-1": "360i 245 280 412 500 569 636 707 742 1303 2767 3078", "structure_Å": "C1 0.00 0.00 0.31; C2 -0.63 -1.95 1.37; H3 -1.08 -1.21 2.05; H4 -0.02 -2.66 1.98; Si(s) -1.03 -0.51 -1.12; Hf(s) 1.65 0.73 -0.83; Hf(s) 0.85 -2.32 -0.29; Hf(s) -1.30 1.92 -0.29; Si(s) -1.91 -2.65 0.11"}}, "notes_on_the_results": {"doubts": ["C* moves an atom of the slab by 0.99 Å, so it doesn't simply lie on the face as that was cut."]}, "run_times": ["a search for a fragment's poses with the learned potential PET-MAD (52 atoms): 104 s on 16 vCPUs (Intel Xeon).", "a search for a step's saddles with the learned potential PET-MAD (52 atoms): 746 s on 16 vCPUs (AMD EPYC).", "rev-vdW-DF2 search for a saddle and its ends in our DFT code, with the learned potential PET-MAD choosing the steps (52 atoms): 1,226 s on 16 vCPUs (Intel Xeon).", "rev-vdW-DF2 relaxation of a slab in our DFT code (48 atoms): 69 s on 16 vCPUs (Intel Xeon).", "rev-vdW-DF2 single point on a slab in our DFT code, with a search for lower electronic states, 3 runs (48 to 52 atoms): 25 to 291 s each on 16 vCPUs (AMD EPYC, Intel Xeon).", "r²SCAN+rVV10 single point on a slab in our DFT code, with a search for lower electronic states, 2 runs (48 to 52 atoms): 90 to 106 s each on 16 vCPUs (AMD EPYC).", "optB88-vdW single point on a slab in our DFT code, with a search for lower electronic states, 2 runs (48 to 52 atoms): 29 to 50 s each on 16 vCPUs (AMD EPYC).", "RPBE single point on a slab in our DFT code, with a search for lower electronic states, 2 runs (48 to 52 atoms): 24 to 66 s each on 16 vCPUs (AMD EPYC, Intel Xeon).", "searches for saddles and their ends with a learned potential, and not DFT (52 atoms): 21 s on one shared H100.", "rev-vdW-DF2 force constants of an adsorbate by finite differences in our DFT code (52 atoms): 372 s on 16 vCPUs (AMD EPYC)."]}